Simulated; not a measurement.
{"formula": "Cs3Mn2Br8", "space_group": "R-3m", "property": "magnetocrystalline anisotropy and orbital moments", "method": {"name": "r²SCAN with spin–orbit coupling, by second variation with a local stand-in for r²SCAN's exchange–correlation kernel in the spins' response", "program": "dft", "known_error": "On 20 ferromagnetic metals in our tests, given their measured structures and orders, it had the measured easy direction for 15 and the anisotropy constant within a factor of two for 10, but another order can reverse its sign."}, "notes": ["These values belong to the calculated collinear order, which may well not be the real one, and another order would have others.", "The finest k-mesh has 864 points, with 257 empty bands and a smearing of 0.1 eV.", "An element's sites are numbered as they come in the structure.", "The remaining notes are on the crystal's structure and ground state.", "r²SCAN+U+rVV10 can choose the wrong magnetic order, or give one to a crystal that really has none."], "caution": "The crystal's structure or ground state is in some doubt; see the notes after the results.", "structure": {"cell": {"a": 7.456, "c": 30.054}, "sites": [["Cs", "3a", 0, 0, 0], ["Cs", "6c", 0, 0, 0.2067], ["Mn", "6c", 0, 0, 0.4045], ["Br", "6c", 0, 0, 0.323], ["Br", "18h", 0.1593, 0.8407, 0.1039]], "relaxed_in": "r²SCAN+U+rVV10 (U = 1.7 eV on Mn)", "starting_structure": "a calculated one from the Alexandria database"}, "values": {"anisotropy_constant_MJ_per_m3": null}, "ground_state": {"method": "r²SCAN+U+rVV10", "program": "dft", "energy_above_hull_meV_per_atom": 81, "magnetic_order": "ferromagnetic", "kind_of_order_is_decided_in_this_method": false}, "notes_on_the_results": {"notes": ["None of the figures below is given as a value, since it is an oxide or a halide that comes out as a metal, which is often false and then spoils the anisotropy.", "Spin–orbit coupling is added to the collinear state by second variation. In r²SCAN the spin moments within atomic spheres are Mn 4.11 μB. This calculation leaves out the U, so its moments and gap differ from the ground state's. The net spin moment gives μ₀M = 0.22 T.", "The easy axis comes out as c. Spins at right angles to it, along a, cost 4.38 meV per magnetic atom more, so K = 2.91 MJ/m³, to within about 0.26 from the k-points and their smearing.", "Orbital moments within atomic spheres, in second variation, with the spins along c and then along a, and positive where parallel to the atom's spin: Mn 0.037 and 0.037; Br1 −0.014 and −0.008; Br2 0.029 and 0.011 μB.", "The remaining notes are on the crystal's structure and ground state.", "The magnetic order is undecided, since the lowest states are too close to rank with confidence.", "The Mn ions lie on a symmetry axis and, by a rough count from the net moment, may have their d level partly filled. Uniform strains that split it led to no clearly lower state, but no run started from a Jahn–Teller distortion that alternates from ion to ion. So r²SCAN+U+rVV10 could have missed a gap that needs such a distortion, or an order of the orbitals or charges.", "The crystal comes out as a metal with its U, which suits insulators: a U favours moments, and an order of charges or orbitals that would open a gap can be missed."]}, "run_times": {"this_property": ["r²SCAN single point with force-theorem magnetic anisotropy, 2 runs (13 atoms, 108 k-points, spin-polarised): 78 s and 6.8 min (864-point k-mesh for the non-self-consistent bands) on 16 vCPUs (Intel Xeon).", "pymatgen, Ewald sums of magnetic dipoles: 2 s on 4 vCPUs (AMD EPYC).", "Together these used 2.2 vCPU-hours."]}}